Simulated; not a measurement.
{"title": "Cl* + H* → HCl(g), at neighbouring atoms of two dimers in one row (Si–Cl and Si–H) on otherwise H-covered Si(001)-2×1, with one Ge atom in the nearest like top site that isn't bonded to the site", "sort": "recombinative desorption", "process": "epitaxy on Si from the vapour, or its doping, pretreatment or contamination", "equation": "Cl* + H* → HCl(g)", "surface": "H-covered Si(001)-2×1, with one Ge atom in the nearest like top site that isn't bonded to the site: rows of dimers, eight to a cell. Each dangling bond bears H, except at the reacting site. The site is neighbouring atoms of two dimers in one row (Si and Si), of which the first bears Cl and the second H. In the equation, * marks a group on the surface.", "series": [{"series": "recombinative desorption, as a guest atom changes (reaction: Cl* + H* → HCl(g); crystal: Si; face: (001)-2×1; cover of the other sites: H; at neighbouring atoms of two dimers in one row (Si–Cl and Si–H))", "what_changes": "a guest atom", "here": "with one Ge atom in the nearest like top site that isn't bonded to the site"}, {"series": "recombinative desorption, as the reaction changes (crystal: Si; face: (001)-2×1; cover of the other sites: H; site: neighbouring atoms of two dimers in one row; a guest atom: with one Ge atom in the nearest like top site that isn't bonded to the site)", "what_changes": "the reaction", "here": "Cl* + H* → HCl(g), at neighbouring atoms of two dimers in one row (Si–Cl and Si–H)"}, {"series": "recombinative desorption, as the site changes (reaction: Cl* + H* → HCl(g); crystal: Si; face: (001)-2×1; cover of the other sites: H; a guest atom: with one Ge atom in the nearest like top site that isn't bonded to the site)", "what_changes": "the site", "here": "at neighbouring atoms of two dimers in one row (Si–Cl and Si–H)"}, {"series": "recombinative desorption, as the cover of the other sites changes (reaction: Cl* + H* → HCl(g); crystal: Si; face: (001)-2×1; a guest atom: with one Ge atom in the nearest like top site that isn't bonded to the site; at neighbouring atoms of two dimers in one row (Si–Cl and Si–H))", "what_changes": "the cover of the other sites", "here": "H"}], "method": {"slab": "The slab has 7 atomic layers, and was built at the bulk's r²SCAN+rVV10 lattice constants. Its lowest two layers are held, as is the underside's ending of H. The top's reconstruction and cover were chosen, and weren't tested against others. For this record DFT relaxed all but the 64 held atoms of the slab's 160 (GeSi₁₁₁H₄₇Cl), in a periodic cell of 15.37 by 15.37 Å at 90° (2.36 nm²) that is 25 Å high.", "dft": "Plane-wave PAW DFT in our DFT code, with a cutoff of 510 eV (around which the plane waves fade out), the single k-point (0.25, 0.25), Gaussian smearing of 0.02 eV and a dipole correction. Each gas is one molecule in a box, at the same cutoff. Structures were converged on r²SCAN+rVV10's own forces, to 0.03 eV/Å unless a doubt says otherwise, by our optimiser, in which a learned potential only chooses the next point. Each energy is then a single point with a search for lower electronic states, magnetic ones included. The values in HSE06-D3(BJ), rev-vdW-DF2 and RPBE are such single points on r²SCAN+rVV10's structures, and not those methods' own minima or saddles. RPBE has no dispersion term, so can put a state that dispersion binds, as it does a large adsorbed molecule, far too high.", "search": "Paths were searched with the potential PET-MAD (PET-MAD-S 1.6, learned from r²SCAN without spin), with D3(BJ) added. From 1 choice of reacting atoms it relaxed 283 poses with the bonds half made, tried to climb from 1 of them to saddles, and drove the bonds from 78 other starts, and found 4 paths, repeats included. 2 of the lowest paths were then tried in DFT. The record gives one that runs downhill from the gas if there is one, and otherwise the lowest, preferring those without side reactions. Each saddle has a negative curvature in DFT, and was followed down on both sides. A lower path, or another reaction altogether, may exist.", "clusters": "A value “on a cluster” is the slab's in HSE06-D3(BJ), plus the named method's less HSE06-D3(BJ)'s on H15ClSi9, which is cut from each structure around the reacting atoms, with H on its 12 cut bonds. A gas is its own cluster. Those runs are our DFT code's, all-electron and scalar-relativistic, with the functionals in x2c-TZVPPall with added diffuse functions, and with no counterpoise correction. CCSD(T) is on restricted Hartree–Fock orbitals, with a frozen core and frozen natural orbitals, in x2c-TZVPPall, and MP2 adds the step to x2c-QZVPPall with diffuse functions, without extrapolating. Whatever the cluster leaves out, such as most of a molecule's binding by dispersion, stays the hybrid's. As a test of the cut, the change from r²SCAN+rVV10 to HSE06-D3(BJ) in the barrier differs by 0.04 eV between cluster and slab, or 1% of that value.", "zero_point_terms": "They are harmonic, from the vibrations of 11 atoms at and around the reacting bonds, with all the others held. Each is for r²SCAN+rVV10's own states, and needn't suit a method whose value is between others."}, "known_errors": ["This sort of step missed our check against measurements. Against 6 measured barriers to the desorption of H₂ from Si, Ge and diamond, and of HCl and HBr from Ge, with zero-point terms added and the lowest of our mechanisms for each, r²SCAN+rVV10 was off by 0.33 eV on average (15% of their mean size), and too high in 4. On the same structures the error was 0.34 eV (15%) in HSE06-D3(BJ), 0.43 eV (19%) in rev-vdW-DF2, 0.49 eV (21%) in RPBE. Of 8 differences over 0.3 eV between those cases, r²SCAN+rVV10 had the right sign in 8, and was off by 0.63 eV (39%) on average. Most of the references rest on desorption peaks with an assumed prefactor, and are uncertain by about 15%. The largest misses, on diamond, are each for one mechanism. ", "In 94 random steps of this kind, a second search with two to four times the tries found a path more than 0.1 eV lower, or one with no barrier, in 6, where barriers averaged 1.0 eV. Six slower ones hadn't ended, and neither search can find a mechanism that wasn't among its routes.", "On our structures, mostly of non-metals, VASP's single points repeated 133 of r²SCAN+rVV10's barriers to 0.008 eV on average (1% of their mean size), and 159 reaction energies to 0.012 eV (1%). A finer k-mesh moved such values by under 0.01 eV on average (under 1%), and by 0.17 eV at most.", "Energies are electronic ones, extrapolated to no smearing, with no zero-point, thermal or entropy terms and no spin–orbit coupling. They hold for this slab and coverage, and the slab's size wasn't varied for this case."], "doubts": ["Some of these results are doubtful; see the notes after them."], "reacting_bonds": {"site_and_mechanism": "the two groups join and leave", "bonds_to_form": ["Cl160–H159"], "bonds_to_break": ["Si15–H159"], "bonds_free_to_break_or_stay": ["Si11–Cl160"]}, "outcome": "One saddle was found on the path.", "values": [{"quantity": "barrier", "definition": "The energy of the saddle less that of the surface before the step.", "eV": {"r²SCAN+rVV10": 3.16, "CCSD(T) on a cluster": 3.23, "HSE06-D3(BJ)": 3.11, "rev-vdW-DF2": 2.87, "RPBE": 2.86, "ωB97M-V on a cluster": 3.24}, "agreement": "The slab's 3 methods with dispersion span 0.29 eV, or 9% of r²SCAN+rVV10's value.", "zero_point_term_to_add_eV": {"r²SCAN+rVV10": -0.06}}, {"quantity": "reverse barrier", "definition": "The energy of the saddle less that of the path's end.", "eV": {"r²SCAN+rVV10": 0.04, "CCSD(T) on a cluster": 0.04, "HSE06-D3(BJ)": 0.04, "rev-vdW-DF2": 0.05, "RPBE": 0.03, "ωB97M-V on a cluster": 0.05}, "agreement": "The slab's 3 methods with dispersion span 0.01 eV.", "zero_point_term_to_add_eV": {"r²SCAN+rVV10": -0.02}}, {"quantity": "largest rise", "definition": "Each method's own largest rise from one state to a later one, between the reactants and the products, among the states that it calculated. In r²SCAN+rVV10 it's from the surface before the step to the saddle.", "eV": {"r²SCAN+rVV10": 3.16, "CCSD(T) on a cluster": 3.23, "HSE06-D3(BJ)": 3.15, "rev-vdW-DF2": 3.1, "RPBE": 2.86, "ωB97M-V on a cluster": 3.24}, "agreement": "The slab's 3 methods with dispersion span 0.06 eV, or 2% of r²SCAN+rVV10's value.", "zero_point_term_to_add_eV": {"r²SCAN+rVV10": -0.06}}, {"quantity": "reaction energy", "definition": "The energy of the products apart less that of the surface before the step. It's negative where the step releases energy. The surface after is the lowest of 3 relaxed forms.", "eV": {"r²SCAN+rVV10": 3.16, "CCSD(T) on a cluster": null, "HSE06-D3(BJ)": 3.15, "rev-vdW-DF2": 3.1, "RPBE": 2.75, "ωB97M-V on a cluster": null}, "agreement": "The slab's 3 methods with dispersion agree on the sign, and span 0.06 eV, or 2% of r²SCAN+rVV10's value. RPBE, without dispersion, has the same sign as r²SCAN+rVV10.", "zero_point_term_to_add_eV": {"r²SCAN+rVV10": -0.08}}, {"quantity": "reaction energy before anything leaves", "definition": "The energy of the path's end less that of the surface before the step.", "eV": {"r²SCAN+rVV10": 3.12, "CCSD(T) on a cluster": 3.19, "HSE06-D3(BJ)": 3.07, "rev-vdW-DF2": 2.83, "RPBE": 2.83, "ωB97M-V on a cluster": 3.19}, "agreement": "The slab's 3 methods with dispersion agree on the sign, and span 0.29 eV, or 9% of r²SCAN+rVV10's value. RPBE, without dispersion, has the same sign as r²SCAN+rVV10.", "zero_point_term_to_add_eV": {"r²SCAN+rVV10": -0.04}}, {"quantity": "desorption energy of what leaves", "definition": "The energy of the products apart less that of the path's end. It includes the surface's relaxation afterwards, and no barrier to it was searched for.", "eV": {"r²SCAN+rVV10": 0.04, "CCSD(T) on a cluster": null, "HSE06-D3(BJ)": 0.09, "rev-vdW-DF2": 0.27, "RPBE": -0.08, "ωB97M-V on a cluster": null}, "agreement": "The slab's 3 methods with dispersion agree on the sign, and span 0.23 eV. RPBE, without dispersion, has the opposite sign to r²SCAN+rVV10.", "zero_point_term_to_add_eV": {"r²SCAN+rVV10": -0.04}}], "rate_constants": {"about": "log₁₀ of rates in s⁻¹ over one saddle at one site, by harmonic transition-state theory. Each takes its method's energies, and r²SCAN+rVV10's quantum vibrations of the atoms that the zero-point terms cover, with those under 50 cm⁻¹ raised to that. The spread is that of the methods with dispersion. It isn't the whole error, since tunnelling, other paths, anharmonic motion and the other atoms' entropy are left out. None is given where a barrier is too low for the theory, or from a molecule that the method binds by under 3kT. They haven't been checked against measurements, and aren't rates of growth or etching.", "tables": [{"of": "From the surface before the step over the saddle.", "rates": [{"celsius": 400, "log10_per_second": {"r²SCAN+rVV10": -9.0, "CCSD(T) on a cluster": -9.5, "HSE06-D3(BJ)": -8.5, "rev-vdW-DF2": -6.8, "RPBE": -6.6, "ωB97M-V on a cluster": -9.5}, "spread_in_decades": 2.7}, {"celsius": 600, "log10_per_second": {"r²SCAN+rVV10": -3.5, "CCSD(T) on a cluster": -3.9, "HSE06-D3(BJ)": -3.1, "rev-vdW-DF2": -1.8, "RPBE": -1.7, "ωB97M-V on a cluster": -3.9}, "spread_in_decades": 2.1}, {"celsius": 800, "log10_per_second": {"r²SCAN+rVV10": -0.1, "CCSD(T) on a cluster": -0.4, "HSE06-D3(BJ)": 0.2, "rev-vdW-DF2": 1.3, "RPBE": 1.4, "ωB97M-V on a cluster": -0.4}, "spread_in_decades": 1.7}, {"celsius": 1000, "log10_per_second": {"r²SCAN+rVV10": 2.3, "CCSD(T) on a cluster": 2.0, "HSE06-D3(BJ)": 2.5, "rev-vdW-DF2": 3.4, "RPBE": 3.5, "ωB97M-V on a cluster": 2.0}, "spread_in_decades": 1.4}]}]}, "notes": ["CCSD(T) on a cluster gave no energy for the surface after the step. A closed shell or a doublet on the cluster can't stand for the slab's spin.", "HSE06-D3(BJ)'s values, and those on a cluster that build on them, are less sure, since the program warned of the saddle and the path's end (dispersion reference change).", "ωB97M-V on a cluster gave no energy for the surface after the step. A closed shell or a doublet on the cluster can't stand for the slab's spin."], "states": {"about": "All of these are r²SCAN+rVV10's, unless a key names another method. An atom's number is its place in the cell, and a bonded neighbour is any atom within about 1.3 times the sum of the covalent radii, which at a saddle can be a mere contact. Energies count from the surface before the step, with any arriving gas far away. An imaginary wavenumber is from DFT's curvature along a direction that the optimiser's model gave, so its size is a lower limit. Stiff vibrations are the harmonic ones above 1300 cm⁻¹, of the atoms around the reacting bonds alone. Bader's charges are left out where their basins were doubtful, and on a slab with covalent bonds between like atoms, where their signs can mislead. Löwdin's are on another scale, and are too positive by the electrons that their orbitals miss, as their mean shows. Atoms' moments are Hirshfeld's. A slab's gap and edges are those of the whole thin slab at its k-points, surface states and underside included, so they aren't the material's own. Those points omit Γ, so they can overstate even the slab's gap, and serve only to compare states. Where a molecule has no bound empty level, its LUMO is a state of its box. The dipole is the whole cell's, and is positive where its positive end is on top.", "in_order": [{"state": "the surface before the step", "is": "a minimum", "energy_eV": 0.0, "lengths_Å": {"Cl160–H159": 3.87, "Si15–H159": 1.49, "Si11–Cl160": 2.09}, "stiff_vibrations_per_cm": [2159, 2163, 2167], "bonded_neighbours_Å": {"Si11": "Cl160 2.09, Si23 2.35, Si27 2.35, Si12 2.41", "Si15": "H159 1.49, Si27 2.35, Si31 2.35, Si16 2.41", "H159": "Si15 1.49", "Cl160": "Si11 2.09"}, "loewdin_charges_e": {"Si11": 0.37, "Si15": 0.15, "H159": -0.04, "Cl160": -0.25, "mean of all atoms": 0.04}, "gap_eV": {"r²SCAN+rVV10": 1.97, "HSE06-D3(BJ)": 2.43}, "band_edges_from_the_vacuum_eV": {"r²SCAN+rVV10": {"highest_filled": -5.47, "lowest_empty": -3.5}, "HSE06-D3(BJ)": {"highest_filled": -5.72, "lowest_empty": -3.3}}, "dipole_e_Å": 0.07}, {"state": "the path's start", "is": "a minimum", "energy_eV": 0.0, "lengths_Å": {"Cl160–H159": 3.87, "Si15–H159": 1.49, "Si11–Cl160": 2.09}}, {"state": "the saddle", "is": "a saddle", "energy_eV": 3.16, "lengths_Å": {"Cl160–H159": 1.29, "Si15–H159": 5.27, "Si11–Cl160": 2.8}, "angles_deg": {"Si15–H159–Cl160": 46, "Si11–Cl160–H159": 92}, "imaginary_wavenumber_per_cm": 147, "stiff_vibrations_per_cm": [2140, 2158, 2903], "bonded_neighbours_Å": {"Si11": "Si27 2.30, Si23 2.32, Si12 2.39", "Si15": "Si27 2.37, Si31 2.39, Si16 2.45", "H159": "Cl160 1.29", "Cl160": "H159 1.29"}, "loewdin_charges_e": {"Si11": 0.23, "Si15": -0.2, "H159": 0.29, "Cl160": -0.04, "mean of all atoms": 0.04}, "gap_eV": {"r²SCAN+rVV10": 0.9, "HSE06-D3(BJ)": 1.25}, "dipole_e_Å": 0.28}, {"state": "the path's end", "is": "a minimum", "energy_eV": 3.12, "lengths_Å": {"Cl160–H159": 1.3, "Si15–H159": 5.81, "Si11–Cl160": 2.73}, "stiff_vibrations_per_cm": [2139, 2159, 2737], "bonded_neighbours_Å": {"Si11": "Si27 2.31, Si23 2.32, Si12 2.39", "Si15": "Si27 2.37, Si31 2.39, Si16 2.45", "H159": "Cl160 1.30", "Cl160": "H159 1.30"}, "loewdin_charges_e": {"Si11": 0.23, "Si15": -0.2, "H159": 0.28, "Cl160": -0.03, "mean of all atoms": 0.04}, "gap_eV": {"r²SCAN+rVV10": 0.97, "HSE06-D3(BJ)": 1.32}, "dipole_e_Å": 0.28}, {"state": "the surface after the step", "is": "a minimum", "stiff_vibrations_per_cm": [2157, 2160], "bonded_neighbours_Å": {"Si11": "Si23 2.33, Si27 2.34, Si12 2.40", "Si15": "Si27 2.34, Si31 2.34, Si16 2.40"}, "loewdin_charges_e": {"Si11": 0.03, "Si15": 0.03, "mean of all atoms": 0.04}, "moments_muB": {"cell": 0.0, "Si15": -0.57, "Si11": 0.57}, "gap_eV": {"r²SCAN+rVV10": 1.25, "HSE06-D3(BJ)": 1.57}, "band_edges_from_the_vacuum_eV": {"r²SCAN+rVV10": {"highest_filled": -5.15, "lowest_empty": -3.89}, "HSE06-D3(BJ)": {"highest_filled": -5.32, "lowest_empty": -3.75}}, "dipole_e_Å": 0.19}, {"state": "the leaving gas", "is": "a molecule of HCl", "lengths_Å": {"Cl160–H159": 1.28}, "stiff_vibrations_per_cm": [2970], "bonded_neighbours_Å": {"H159": "Cl160 1.28", "Cl160": "H159 1.28"}, "loewdin_charges_e": {"H159": 0.28, "Cl160": -0.19, "mean of all atoms": 0.05}, "homo_lumo_gap_eV": {"r²SCAN+rVV10": 7.77, "HSE06-D3(BJ)": 8.29}}]}, "structures": {"about": "Positions in Å of the reacting groups and the atoms that hold them, with the vacuum along +z. The slab is periodic in its plane, so two bonded atoms may be printed a cell apart. The minima and saddles are r²SCAN+rVV10's.", "the path's start": "Si11 8.41 7.70 14.95; Si12 10.82 7.69 14.99; Si15 8.41 11.53 14.99; Si16 10.81 11.53 14.99; Si23 7.79 5.78 13.75; Si27 7.79 9.62 13.76; Si31 7.80 13.45 13.77; H159 7.86 11.52 16.38; Cl160 7.63 7.70 16.89", "the saddle": "Si11 8.48 7.78 14.58; Si12 10.85 7.71 14.95; Si15 8.28 11.57 15.31; Si16 10.71 11.55 15.03; Si23 7.77 5.75 13.69; Si27 7.76 9.82 13.81; Si31 7.82 13.37 13.81; H159 6.45 6.85 16.77; Cl160 7.42 7.60 17.16", "the path's end": "Si11 8.49 7.77 14.60; Si12 10.85 7.71 14.94; Si15 8.28 11.57 15.33; Si16 10.71 11.55 15.03; Si23 7.78 5.76 13.67; Si27 7.76 9.82 13.82; Si31 7.82 13.37 13.82; H159 7.67 6.02 16.90; Cl160 7.58 7.29 17.12"}, "notes_on_the_results": {"doubts": ["Another proposed path, which might be lower, came to nothing in DFT. It reacted in another way first.", "At the saddle none of the step's own bonds is clearly forming or breaking: each is either well beyond a bond's length or little changed by the unstable mode, in which H159 moves most. So it's either a very loose saddle or that of another motion on the way, such as a group's turning. Values that rest on it are this path's, and a better path may lie lower."]}, "run_times": ["relaxations with the learned potential PET-MAD and D3(BJ) (160 atoms): 33 s on 8 vCPUs (AMD EPYC).", "search for the step's paths with the learned potential PET-MAD and D3(BJ), 2 runs (160 atoms): 4,997 to 8,105 s each on 16 vCPUs (AMD EPYC, Intel Xeon).", "search for the lowest product with the learned potential PET-MAD and D3(BJ) (160 atoms): 141 s on 16 vCPUs (AMD EPYC).", "r²SCAN+rVV10 relaxation in our DFT code, with the learned potential PET-MAD choosing the steps, 14 runs (158 to 160 atoms): 43 to 369 s each on 16 vCPUs (AMD EPYC, Intel Xeon).", "r²SCAN+rVV10 single point in our DFT code, with a search for lower electronic states, 18 runs (158 to 160 atoms): 76 to 448 s each on 16 vCPUs (AMD EPYC).", "r²SCAN+rVV10 relaxation of a molecule in our DFT code, with the learned potential PET-MAD choosing the steps, 2 runs (2 atoms): 19 to 21 s each on 8 vCPUs (Intel Xeon).", "r²SCAN+rVV10 single point of a molecule in our DFT code, with a search for lower electronic states, 2 runs (2 atoms): 21 to 23 s each on 8 vCPUs (AMD EPYC, Intel Xeon).", "rev-vdW-DF2 single point of a molecule in our DFT code, with a search for lower electronic states, 2 runs (2 atoms): 9 to 14 s each on 8 vCPUs (AMD EPYC).", "RPBE single point of a molecule in our DFT code, with a search for lower electronic states, 2 runs (2 atoms): 7 to 8 s each on 8 vCPUs (AMD EPYC).", "HSE06-D3(BJ) single point of a molecule in our DFT code, with a search for lower electronic states, 2 runs (2 atoms): 14 to 16 s each on 8 vCPUs (AMD EPYC).", "ωB97M-V single point of a molecule in our DFT code, with a search for lower electronic states (2 atoms): 30 s on 8 vCPUs (AMD EPYC).", "rev-vdW-DF2 single point in our DFT code, with a search for lower electronic states, 3 runs (158 to 160 atoms): 75 to 112 s each on 16 vCPUs (AMD EPYC).", "RPBE single point in our DFT code, with a search for lower electronic states, 3 runs (158 to 160 atoms): 44 to 109 s each on 16 vCPUs (AMD EPYC).", "HSE06-D3(BJ) single point in our DFT code, with a search for lower electronic states, 3 runs (158 to 160 atoms): 19 to 21 s each on one H200.", "ωB97M-V single point in our DFT code, with a search for lower electronic states, 2 runs (158 to 160 atoms): 64 to 74 s each on one H200.", "r²SCAN+rVV10 force constants by finite differences in our DFT code, 6 runs (158 to 160 atoms): 823 to 2,425 s each on 16 vCPUs (AMD EPYC, Intel Xeon).", "r²SCAN+rVV10 force constants by finite differences in our DFT code, 2 runs (2 atoms): 25 to 33 s each on 8 vCPUs (AMD EPYC).", "r²SCAN+rVV10 search for saddles and their ends in our DFT code, with the learned potential PET-MAD choosing the steps (160 atoms): 18,472 s on 16 vCPUs (AMD EPYC).", "rev-vdW-DF2 single points on 3 structures in our DFT code, with a search for lower electronic states (160 atoms): 272 s on 16 vCPUs (AMD EPYC).", "RPBE single points on 3 structures in our DFT code, with a search for lower electronic states (160 atoms): 262 s on 16 vCPUs (AMD EPYC).", "HSE06-D3(BJ) single points on 3 structures in our DFT code, with a search for lower electronic states (160 atoms): 58 s on one H200.", "single points of a molecule or a capped cluster in HSE06-D3(BJ), ωB97M-V, r²SCAN+rVV10, in a triple-zeta basis, in our DFT code, 4 runs (2 to 25 atoms): 6 to 47 s each on 8 vCPUs (AMD EPYC).", "CCSD(T) of a molecule or a capped cluster in a triple-zeta basis, with MP2 in a quadruple-zeta one, in our DFT code, 3 runs (25 atoms): 146 to 271 s each on 32 vCPUs (AMD EPYC, Intel Xeon).", "CCSD(T) of a molecule or a capped cluster in a triple-zeta basis, with MP2 in a quadruple-zeta one, in our DFT code (2 atoms): 6 s on 8 vCPUs (AMD EPYC)."]}